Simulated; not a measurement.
{"formula": "CuNiPt2O6", "space_group": "Cmmm", "property": "Bader charges", "method": {"name": "r²SCAN+U (U = 3 eV on Cu and 2.4 eV on Ni), with Bader's analysis of the density", "program": "our DFT code", "known_error": "In our tests on over 100 crystals, our DFT code's and VASP's mean charges of an element differed by 0.01 e in the median, and by about 0.3 e at most, in perchlorates, where our DFT code's match a calculation with all the electrons."}, "notes": ["A Bader charge is not an oxidation state: in a salt it's usually smaller, and in an alloy it also counts how the atoms share the space.", "Our own script averages the atoms' charges, and gives any maximum of the density on a bond between two like atoms of a non-metal or metalloid to those atoms.", "The values leave out spin–orbit coupling.", "The remaining notes are on the crystal's structure and ground state.", "In our tests on ten oxides and oxychlorides of divalent Cu, the gap in r²SCAN with a U missed measured ones by 0.4 eV on average, and was from 1.0 too narrow to 0.4 too wide.", "r²SCAN+U can choose the wrong magnetic order, or give one to a crystal that really has none.", "Where Cu is beyond divalent, the gap and the moments can be false: r²SCAN with a U gave both to LaCuO₃, whose films are paramagnetic metals (Wang et al., arXiv:2504.07369, 2025)."], "values": {"mean_charges_e": {"Cu": 1.25, "Ni": 1.09, "Pt": 1.64, "O": -0.94}, "mean_basin_volumes_Å3": {"Cu": 9.4, "Ni": 10.8, "Pt": 12.7, "O": 10.0}}, "structure": {"cell": {"a": 6.958, "b": 9.726, "c": 3.115}, "sites": [["Cu", "2a", 0, 0, 0], ["Ni", "2b", 0.5, 0, 0], ["Pt", "4f", 0.25, 0.25, 0.5], ["O", "4j", 0, 0.1416, 0.5], ["O", "8p", 0.1939, 0.3732, 0]], "relaxed_in": "r²SCAN+U (U = 3 eV on Cu and 2.4 eV on Ni)", "starting_structure": "a calculated one from the Open Quantum Materials Database"}, "ground_state": {"method": "r²SCAN+U", "program": "our DFT code", "energy_above_hull_meV_per_atom": 33, "magnetic_order": "antiferromagnetic"}, "run_times": {"this_property": ["Our DFT code, r²SCAN+U single point with Bader charges (20 atoms, 192 k-points, spin-polarised): 23 s on 16 vCPUs (AMD EPYC)."]}}